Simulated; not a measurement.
{"material": "amorphous Mg₀.₅Sr₀.₅O₀.₆₁N₀.₂₆ on GaN", "family": "amorphous insulators on GaN and silicon carbide", "design": {"channel": "GaN", "host": "Mg", "guest": "Sr", "share": 0.5, "nitrogen": 0.3}, "what": "one periodic stack of amorphous Mg₀.₅Sr₀.₅O₀.₆₁N₀.₂₆ and GaN(0001), with two interfaces", "formula": "Ga120Mg34Sr34H18N140O47", "method": "Quenched from the melt with the learned potential PET-MAD, and partly relaxed in r²SCAN with the channel's inner planes held. The barriers use this stack's line-up, HSE06 edges for the channel, and dielectric-dependent PBE0 edges for the vibrating glass. The channel is two mirrored halves, whose backs are capped with hydrogen and face each other across a gap.", "check_against_measurements": {"summary": "Barriers for holes were compared with 18 photoemission values from three groups, mostly of simple oxides on GaN. A change of insulator within one group's values was 0.63 eV off, against 1.03 eV for predicting no change, but among the metal oxides alone it was hardly better than predicting no change. Barriers for electrons failed the same check (1.6 eV off, no better than no change), and oxynitrides, the interface's own dipole and the other properties are unchecked.", "properties": {"barrier for holes": {"bar": "missed, with an error in a change of 0.63 eV, where 0.5 was allowed and predicting no change gives 1.03", "least_change_taken_as_resolved": "0.65 eV"}}, "failed": {"barrier for electrons": "an error in a change of 1.63 eV, against a bar of 0.50 and 1.60 for predicting no change"}}, "caveats": ["By our own rule, a cell is partly crystallised if its cations' strongest Bragg peak is over half a perfect crystal's. Glassy ones have 0.15 to 0.4 of it, and some lie between.", "The hybrid's gaps of these glasses can miss those of real films by about 2 eV either way. Silica's is 9.9 eV against a measured 8.9 (Afanas'ev and Stesmans, 2000), and MgO's barriers on GaN are 2.3 eV for holes and 0.1 for electrons, against a measured 1.2 and 2.8 (Supardan and colleagues, 2019)."], "caution": "Some of these results are doubtful; see the notes after them.", "against_photoemission": "This very pair wasn't compared. In the check's MgO on GaN, the insulator's conduction edge over the channel's valence edge is 2.91 eV below one group's measured value, and the barrier for holes is 1.12 eV above one group's measured value. Nitrogen moves the valence edge, and this design may miss by another amount.", "quench_ps": 13.8, "partly_crystallised": false, "strongest_bragg_peak_of_the_cations": 0.171, "barriers_ev": {"electrons": null, "holes": null}, "r2scan_gap_at_one_k_point_ev": 0.182, "largest_force_left_ev_angstrom": 0.839, "structure_from_learned_potential": {"lattice_angstrom": [[9.567, 5.524, 0.0], [-9.567, 5.524, 0.0], [0.0, 0.0, 52.067]], "sites_fractional": [["Ga", 0.0057, 0.5085, 0.5411], ["Ga", 0.1665, 0.8546, 0.5437], ["Ga", 0.97, 0.989, 0.5414], ["Ga", 0.1563, 0.3262, 0.5417], ["Ga", 0.3328, 0.6728, 0.5321], ["Ga", 0.3339, 0.1663, 0.5307], ["Ga", 0.4904, 0.5013, 0.5398], ["Ga", 0.6867, 0.8475, 0.5407], ["Ga", 0.5066, 0.0033, 0.5411], ["Ga", 0.6712, 0.3342, 0.5419], ["Ga", 0.8427, 0.6711, 0.539], ["Ga", 0.8311, 0.163, 0.53], ["N", 0.1672, 0.6791, 0.5278], ["N", 0.34, 0.0014, 0.5265], ["N", 0.1594, 0.1607, 0.5287], ["N", 0.322, 0.4972, 0.5269], ["N", 0.5083, 0.8358, 0.528], ["N", 0.5031, 0.3378, 0.5276], ["N", 0.6663, 0.6665, 0.5287], ["N", 0.8322, 0.0031, 0.5209], ["N", 0.6657, 0.1697, 0.5265], ["N", 0.8354, 0.4989, 0.5274], ["N", 0.0004, 0.8421, 0.5266], ["N", 0.9986, 0.3367, 0.5272], ["Ga", 0.1639, 0.6684, 0.4892], ["Ga", 0.3332, 0.9964, 0.4886], ["Ga", 0.162, 0.1648, 0.4892], ["Ga", 0.3322, 0.4981, 0.4886], ["Ga", 0.5043, 0.836, 0.489], ["Ga", 0.5035, 0.3365, 0.4887], ["Ga", 0.6677, 0.6674, 0.4902], ["Ga", 0.8336, 0.9985, 0.4856], ["Ga", 0.6642, 0.1674, 0.4884], ["Ga", 0.8336, 0.4999, 0.4898], ["Ga", 0.0004, 0.8349, 0.4896], ["Ga", 0.0021, 0.3365, 0.4886], ["N", 0.0, 0.5, 0.4767], ["N", 0.1667, 0.8333, 0.4767], ["N", 0.0, 0.0, 0.4767], ["N", 0.1667, 0.3333, 0.4767], ["N", 0.3333, 0.6667, 0.4767], ["N", 0.3333, 0.1667, 0.4767], ["N", 0.5, 0.5, 0.4767], ["N", 0.6667, 0.8333, 0.4767], ["N", 0.5, 0.0, 0.4767], ["N", 0.6667, 0.3333, 0.4767], ["N", 0.8333, 0.6667, 0.4767], ["N", 0.8333, 0.1667, 0.4767], ["Ga", 0.0, 0.5, 0.4391], ["Ga", 0.1667, 0.8333, 0.4391], ["Ga", 0.0, 0.0, 0.4391], ["Ga", 0.1667, 0.3333, 0.4391], ["Ga", 0.3333, 0.6667, 0.4391], ["Ga", 0.3333, 0.1667, 0.4391], ["Ga", 0.5, 0.5, 0.4391], ["Ga", 0.6667, 0.8333, 0.4391], ["Ga", 0.5, 0.0, 0.4391], ["Ga", 0.6667, 0.3333, 0.4391], ["Ga", 0.8333, 0.6667, 0.4391], ["Ga", 0.8333, 0.1667, 0.4391], ["N", 0.1667, 0.6667, 0.4268], ["N", 0.3333, 1.0, 0.4268], ["N", 0.1667, 0.1667, 0.4268], ["N", 0.3333, 0.5, 0.4268], ["N", 0.5, 0.8333, 0.4268], ["N", 0.5, 0.3333, 0.4268], ["N", 0.6667, 0.6667, 0.4268], ["N", 0.8333, 1.0, 0.4268], ["N", 0.6667, 0.1667, 0.4268], ["N", 0.8333, 0.5, 0.4268], ["N", 0.0, 0.8333, 0.4268], ["N", 1.0, 0.3333, 0.4268], ["Ga", 0.1667, 0.6667, 0.3892], ["Ga", 0.3333, 1.0, 0.3892], ["Ga", 0.1667, 0.1667, 0.3892], ["Ga", 0.3333, 0.5, 0.3892], ["Ga", 0.5, 0.8333, 0.3892], ["Ga", 0.5, 0.3333, 0.3892], ["Ga", 0.6667, 0.6667, 0.3892], ["Ga", 0.8333, 1.0, 0.3892], ["Ga", 0.6667, 0.1667, 0.3892], ["Ga", 0.8333, 0.5, 0.3892], ["Ga", 0.0, 0.8333, 0.3892], ["Ga", 1.0, 0.3333, 0.3892], ["N", 0.0, 0.5, 0.3769], ["N", 0.1667, 0.8333, 0.3769], ["N", 0.0, 0.0, 0.3769], ["N", 0.1667, 0.3333, 0.3769], ["N", 0.3333, 0.6667, 0.3769], ["N", 0.3333, 0.1667, 0.3769], ["N", 0.5, 0.5, 0.3769], ["N", 0.6667, 0.8333, 0.3769], ["N", 0.5, 0.0, 0.3769], ["N", 0.6667, 0.3333, 0.3769], ["N", 0.8333, 0.6667, 0.3769], ["N", 0.8333, 0.1667, 0.3769], ["Ga", 0.0, 0.5, 0.3394], ["Ga", 0.1667, 0.8333, 0.3394], ["Ga", 0.0, 0.0, 0.3394], ["Ga", 0.1667, 0.3333, 0.3394], ["Ga", 0.3333, 0.6667, 0.3394], ["Ga", 0.3333, 0.1667, 0.3394], ["Ga", 0.5, 0.5, 0.3394], ["Ga", 0.6667, 0.8333, 0.3394], ["Ga", 0.5, 0.0, 0.3394], ["Ga", 0.6667, 0.3333, 0.3394], ["Ga", 0.8333, 0.6667, 0.3394], ["Ga", 0.8333, 0.1667, 0.3394], ["N", 0.1667, 0.6667, 0.3271], ["N", 0.3333, 1.0, 0.3271], ["N", 0.1667, 0.1667, 0.3271], ["N", 0.3333, 0.5, 0.3271], ["N", 0.5, 0.8333, 0.3271], ["N", 0.5, 0.3333, 0.3271], ["N", 0.6667, 0.6667, 0.3271], ["N", 0.8333, 1.0, 0.3271], ["N", 0.6667, 0.1667, 0.3271], ["N", 0.8333, 0.5, 0.3271], ["N", 0.0, 0.8333, 0.3271], ["N", 1.0, 0.3333, 0.3271], ["H", 0.3333, 1.0, 0.3075], ["H", 0.1667, 0.1667, 0.3075], ["H", 0.3333, 0.5, 0.3075], ["H", 0.5, 0.8333, 0.3075], ["H", 0.6667, 0.6667, 0.3075], ["H", 0.6667, 0.1667, 0.3075], ["H", 0.8333, 0.5, 0.3075], ["H", 0.0, 0.8333, 0.3075], ["H", 1.0, 0.3333, 0.3075], ["Ga", 0.0112, 0.5271, 0.9998], ["Ga", 0.1489, 0.8068, 0.9982], ["Ga", 0.9942, 0.9926, 0.9946], ["Ga", 0.1591, 0.3385, 0.9969], ["Ga", 0.335, 0.6678, 0.0081], ["Ga", 0.3273, 0.1628, 0.0078], ["Ga", 0.4974, 0.4951, 0.9987], ["Ga", 0.6549, 0.8279, 0.9973], ["Ga", 0.4955, 0.9984, 0.0066], ["Ga", 0.6683, 0.3328, 0.0076], ["Ga", 0.8256, 0.6688, 0.9977], ["Ga", 0.8331, 0.1652, 0.9947], ["N", 0.1739, 0.6693, 0.017], ["N", 0.3218, 0.9898, 0.01], ["N", 0.1616, 0.1691, 0.0101], ["N", 0.3311, 0.497, 0.0116], ["N", 0.4993, 0.8363, 0.0146], ["N", 0.4982, 0.3289, 0.0137], ["N", 0.6587, 0.6621, 0.0118], ["N", 0.8303, 0.9977, 0.0101], ["N", 0.6653, 0.1637, 0.0122], ["N", 0.831, 0.5041, 0.0116], ["N", 0.9957, 0.8308, 0.0113], ["N", 0.9953, 0.3422, 0.0098], ["Ga", 0.166, 0.6668, 0.0528], ["Ga", 0.3299, 0.9961, 0.0512], ["Ga", 0.1609, 0.1661, 0.0497], ["Ga", 0.3326, 0.4971, 0.0503], ["Ga", 0.5023, 0.8331, 0.0521], ["Ga", 0.5004, 0.3353, 0.0518], ["Ga", 0.6667, 0.6671, 0.0491], ["Ga", 0.8333, 0.9995, 0.0479], ["Ga", 0.6697, 0.1662, 0.0512], ["Ga", 0.8362, 0.5041, 0.0504], ["Ga", 0.9986, 0.8339, 0.0488], ["Ga", 0.9988, 0.3345, 0.0483], ["N", 0.0, 0.5, 0.0622], ["N", 0.1667, 0.8333, 0.0622], ["N", 0.0, 0.0, 0.0622], ["N", 0.1667, 0.3333, 0.0622], ["N", 0.3333, 0.6667, 0.0622], ["N", 0.3333, 0.1667, 0.0622], ["N", 0.5, 0.5, 0.0622], ["N", 0.6667, 0.8333, 0.0622], ["N", 0.5, 0.0, 0.0622], ["N", 0.6667, 0.3333, 0.0622], ["N", 0.8333, 0.6667, 0.0622], ["N", 0.8333, 0.1667, 0.0622], ["Ga", 0.0, 0.5, 0.0998], ["Ga", 0.1667, 0.8333, 0.0998], ["Ga", 0.0, 0.0, 0.0998], ["Ga", 0.1667, 0.3333, 0.0998], ["Ga", 0.3333, 0.6667, 0.0998], ["Ga", 0.3333, 0.1667, 0.0998], ["Ga", 0.5, 0.5, 0.0998], ["Ga", 0.6667, 0.8333, 0.0998], ["Ga", 0.5, 0.0, 0.0998], ["Ga", 0.6667, 0.3333, 0.0998], ["Ga", 0.8333, 0.6667, 0.0998], ["Ga", 0.8333, 0.1667, 0.0998], ["N", 0.1667, 0.6667, 0.1121], ["N", 0.3333, 1.0, 0.1121], ["N", 0.1667, 0.1667, 0.1121], ["N", 0.3333, 0.5, 0.1121], ["N", 0.5, 0.8333, 0.1121], ["N", 0.5, 0.3333, 0.1121], ["N", 0.6667, 0.6667, 0.1121], ["N", 0.8333, 1.0, 0.1121], ["N", 0.6667, 0.1667, 0.1121], ["N", 0.8333, 0.5, 0.1121], ["N", 0.0, 0.8333, 0.1121], ["N", 1.0, 0.3333, 0.1121], ["Ga", 0.1667, 0.6667, 0.1496], ["Ga", 0.3333, 1.0, 0.1496], ["Ga", 0.1667, 0.1667, 0.1496], ["Ga", 0.3333, 0.5, 0.1496], ["Ga", 0.5, 0.8333, 0.1496], ["Ga", 0.5, 0.3333, 0.1496], ["Ga", 0.6667, 0.6667, 0.1496], ["Ga", 0.8333, 1.0, 0.1496], ["Ga", 0.6667, 0.1667, 0.1496], ["Ga", 0.8333, 0.5, 0.1496], ["Ga", 0.0, 0.8333, 0.1496], ["Ga", 1.0, 0.3333, 0.1496], ["N", 0.0, 0.5, 0.1619], ["N", 0.1667, 0.8333, 0.1619], ["N", 0.0, 0.0, 0.1619], ["N", 0.1667, 0.3333, 0.1619], ["N", 0.3333, 0.6667, 0.1619], ["N", 0.3333, 0.1667, 0.1619], ["N", 0.5, 0.5, 0.1619], ["N", 0.6667, 0.8333, 0.1619], ["N", 0.5, 0.0, 0.1619], ["N", 0.6667, 0.3333, 0.1619], ["N", 0.8333, 0.6667, 0.1619], ["N", 0.8333, 0.1667, 0.1619], ["Ga", 0.0, 0.5, 0.1995], ["Ga", 0.1667, 0.8333, 0.1995], ["Ga", 0.0, 0.0, 0.1995], ["Ga", 0.1667, 0.3333, 0.1995], ["Ga", 0.3333, 0.6667, 0.1995], ["Ga", 0.3333, 0.1667, 0.1995], ["Ga", 0.5, 0.5, 0.1995], ["Ga", 0.6667, 0.8333, 0.1995], ["Ga", 0.5, 0.0, 0.1995], ["Ga", 0.6667, 0.3333, 0.1995], ["Ga", 0.8333, 0.6667, 0.1995], ["Ga", 0.8333, 0.1667, 0.1995], ["N", 0.1667, 0.6667, 0.2118], ["N", 0.3333, 1.0, 0.2118], ["N", 0.1667, 0.1667, 0.2118], ["N", 0.3333, 0.5, 0.2118], ["N", 0.5, 0.8333, 0.2118], ["N", 0.5, 0.3333, 0.2118], ["N", 0.6667, 0.6667, 0.2118], ["N", 0.8333, 1.0, 0.2118], ["N", 0.6667, 0.1667, 0.2118], ["N", 0.8333, 0.5, 0.2118], ["N", 0.0, 0.8333, 0.2118], ["N", 1.0, 0.3333, 0.2118], ["H", 0.3333, 1.0, 0.2314], ["H", 0.1667, 0.1667, 0.2314], ["H", 0.3333, 0.5, 0.2314], ["H", 0.5, 0.8333, 0.2314], ["H", 0.6667, 0.6667, 0.2314], ["H", 0.6667, 0.1667, 0.2314], ["H", 0.8333, 0.5, 0.2314], ["H", 0.0, 0.8333, 0.2314], ["H", 1.0, 0.3333, 0.2314], ["Mg", 0.0827, 0.4531, 0.7133], ["Sr", 0.3829, 0.102, 0.7726], ["Mg", 0.8947, 0.8366, 0.8976], ["O", 0.7901, 0.407, 0.7549], ["N", 0.3727, 0.5744, 0.7833], ["O", 0.7633, 0.2428, 0.6329], ["N", 0.0257, 0.4937, 0.68], ["O", 0.4946, 0.1519, 0.7296], ["O", 0.0679, 0.5395, 0.7854], ["Sr", 0.9779, 0.4186, 0.9455], ["N", 0.7996, 0.9525, 0.9123], ["Sr", 0.8316, 0.5002, 0.6506], ["N", 0.5611, 0.8603, 0.6681], ["Mg", 0.9999, 0.7781, 0.9489], ["Mg", 0.6791, 0.4908, 0.7661], ["Mg", 0.6292, 0.8089, 0.8909], ["Mg", 0.6304, 0.2655, 0.8163], ["O", 0.8233, 0.2877, 0.8132], ["O", 0.4484, 0.481, 0.5741], ["O", 0.3389, 0.702, 0.8383], ["Sr", 0.5374, 0.6752, 0.8238], ["N", 0.405, 0.0822, 0.6251], ["Mg", 0.9008, 0.3416, 0.7742], ["Sr", 0.2028, 0.5394, 0.8734], ["Mg", 0.8662, 0.0407, 0.8732], ["O", 0.7846, 0.4167, 0.911], ["Sr", 0.8818, 0.2748, 0.5895], ["O", 0.5346, 0.0089, 0.5754], ["Mg", 0.0862, 0.1867, 0.7678], ["O", 0.4305, 0.6825, 0.899], ["O", 0.3938, 0.4582, 0.8535], ["O", 0.4625, 0.4324, 0.9657], ["O", 0.3902, 0.9584, 0.8735], ["N", 0.9852, 0.2509, 0.8609], ["Mg", 0.904, 0.1656, 0.825], ["Mg", 0.9257, 0.092, 0.9408], ["Sr", 0.0223, 0.7104, 0.7553], ["Sr", 0.2904, 0.7907, 0.7992], ["O", 0.9578, 0.0222, 0.7473], ["O", 0.6817, 0.3273, 0.5774], ["Sr", 0.2451, 0.1579, 0.5904], ["Mg", 0.362, 0.9348, 0.5957], ["N", 0.5879, 0.7958, 0.9635], ["O", 0.0146, 0.7667, 0.911], ["O", 0.6994, 0.7413, 0.6235], ["O", 0.1132, 0.0908, 0.6282], ["Mg", 0.8785, 0.14, 0.7363], ["O", 0.2861, 0.5733, 0.7259], ["N", 0.8153, 0.9375, 0.5696], ["Sr", 0.3137, 0.6994, 0.651], ["Sr", 0.4013, 0.89, 0.7207], ["Mg", 0.4641, 0.5298, 0.8882], ["Sr", 0.7549, 0.6936, 0.7147], ["O", 0.8164, 0.6863, 0.7758], ["N", 0.1774, 0.8991, 0.5787], ["O", 0.062, 0.2051, 0.8034], ["O", 0.9958, 0.695, 0.6265], ["Sr", 0.4277, 0.5526, 0.6897], ["O", 0.3707, 0.5044, 0.642], ["O", 0.8825, 0.6777, 0.5731], ["O", 0.2642, 0.8563, 0.6802], ["N", 0.9575, 0.5588, 0.8595], ["Sr", 0.2773, 0.5141, 0.5963], ["O", 0.7594, 0.142, 0.7079], ["Sr", 0.0453, 0.9954, 0.8224], ["N", 0.7438, 0.9477, 0.8224], ["Sr", 0.3112, 0.8317, 0.9147], ["Sr", 0.1313, 0.8251, 0.8604], ["Sr", 0.7627, 0.8685, 0.7715], ["Mg", 0.6893, 0.9392, 0.7], ["Mg", 0.6639, 0.0589, 0.7992], ["Sr", 0.6422, 0.4876, 0.9341], ["O", 0.1577, 0.3501, 0.9612], ["O", 0.3514, 0.755, 0.6068], ["Mg", 0.0867, 0.6947, 0.6901], ["Sr", 0.3664, 0.5735, 0.9429], ["Sr", 0.1919, 0.2152, 0.876], ["O", 0.6117, 0.8169, 0.7313], ["O", 0.9989, 0.9593, 0.8689], ["N", 0.0058, 0.9782, 0.9582], ["N", 0.49, 0.041, 0.8146], ["Mg", 0.5936, 0.2403, 0.6128], ["O", 0.5958, 0.4068, 0.63], ["O", 0.0392, 0.5134, 0.5763], ["N", 0.0715, 0.666, 0.9706], ["O", 0.2699, 0.863, 0.7569], ["O", 0.9952, 0.7593, 0.7126], ["O", 0.8579, 0.9431, 0.6862], ["Sr", 0.9132, 0.2248, 0.6674], ["Mg", 0.5708, 0.5635, 0.6403], ["O", 0.8017, 0.6716, 0.9618], ["O", 0.0972, 0.817, 0.8152], ["Mg", 0.4436, 0.2941, 0.7219], ["Sr", 0.6665, 0.5348, 0.5907], ["O", 0.6735, 0.6496, 0.8957], ["Mg", 0.4839, 0.8981, 0.8472], ["Mg", 0.6335, 0.9873, 0.9487], ["Sr", 0.5358, 0.0674, 0.6629], ["Mg", 0.9694, 0.5749, 0.8997], ["N", 0.815, 0.1647, 0.9592], ["Mg", 0.1974, 0.5246, 0.7612], ["Mg", 0.47, 0.6399, 0.7464], ["O", 0.3692, 0.3709, 0.9111], ["Mg", 0.7671, 0.8218, 0.9476], ["O", 0.276, 0.2388, 0.7584], ["Mg", 0.7202, 0.8142, 0.6598], ["O", 0.7505, 0.1271, 0.7651], ["Sr", 0.606, 0.8794, 0.6036], ["N", 0.6796, 0.9148, 0.8518], ["N", 0.0529, 0.3289, 0.7453], ["O", 0.66, 0.6192, 0.6738], ["Mg", 0.4199, 0.4175, 0.7748], ["O", 0.1203, 0.2895, 0.5761], ["Sr", 0.1777, 0.4525, 0.8164], ["Sr", 0.171, 0.9178, 0.6424], ["N", 0.5302, 0.4912, 0.7395], ["Sr", 0.9285, 0.8718, 0.6031], ["Sr", 0.7143, 0.4957, 0.8689], ["Sr", 0.2686, 0.2215, 0.9474], ["Mg", 0.8674, 0.3456, 0.8526], ["Mg", 0.4322, 0.1023, 0.8478], ["N", 0.5529, 0.388, 0.801], ["O", 0.2872, 0.1491, 0.8419], ["Sr", 0.6446, 0.1599, 0.8989], ["Mg", 0.411, 0.3339, 0.8291], ["Sr", 0.9104, 0.5895, 0.8108], ["N", 0.2872, 0.2763, 0.6972], ["Mg", 0.2418, 0.3443, 0.73], ["O", 0.1325, 0.5695, 0.9137], ["Sr", 0.0767, 0.0113, 0.7079], ["Sr", 0.3294, 0.265, 0.6503], ["Mg", 0.0467, 0.6846, 0.5906], ["O", 0.6325, 0.2649, 0.8558], ["O", 0.5005, 0.0237, 0.9325], ["Mg", 0.6909, 0.2249, 0.736]]}, "structure_after_r2scan": {"lattice_angstrom": [[9.567, 5.524, 0.0], [-9.567, 5.524, 0.0], [0.0, 0.0, 52.067]], "sites_fractional": [["Ga", 0.0045, 0.503, 0.5411], ["Ga", 0.168, 0.8512, 0.5436], ["Ga", 0.9816, 0.9976, 0.5388], ["Ga", 0.1611, 0.3296, 0.5424], ["Ga", 0.3342, 0.6716, 0.5322], ["Ga", 0.3369, 0.167, 0.5318], ["Ga", 0.4963, 0.5038, 0.5402], ["Ga", 0.6884, 0.8527, 0.54], ["Ga", 0.5062, 0.0002, 0.5417], ["Ga", 0.6739, 0.3282, 0.5424], ["Ga", 0.8422, 0.6713, 0.5382], ["Ga", 0.8316, 0.1421, 0.5378], ["N", 0.1673, 0.6751, 0.5275], ["N", 0.3408, 0.0012, 0.5266], ["N", 0.1647, 0.1651, 0.528], ["N", 0.3266, 0.4977, 0.5269], ["N", 0.5084, 0.8347, 0.5273], ["N", 0.5065, 0.3376, 0.5278], ["N", 0.6686, 0.6707, 0.5284], ["N", 0.8346, 0.9964, 0.5195], ["N", 0.6714, 0.1635, 0.5277], ["N", 0.8352, 0.4979, 0.5274], ["N", 0.0039, 0.8423, 0.5262], ["N", 0.9956, 0.3279, 0.5285], ["Ga", 0.1639, 0.6678, 0.4894], ["Ga", 0.3339, 0.9969, 0.489], ["Ga", 0.1632, 0.1658, 0.4892], ["Ga", 0.332, 0.4977, 0.4889], ["Ga", 0.5042, 0.8361, 0.4891], ["Ga", 0.5041, 0.3363, 0.4892], ["Ga", 0.668, 0.6691, 0.4902], ["Ga", 0.8334, 0.9998, 0.485], ["Ga", 0.6675, 0.1666, 0.49], ["Ga", 0.8334, 0.4992, 0.49], ["Ga", 0.0008, 0.8353, 0.4894], ["Ga", 0.9987, 0.3324, 0.4903], ["N", 0.0, 0.5, 0.4767], ["N", 0.1667, 0.8333, 0.4767], ["N", 0.0, 0.0, 0.4767], ["N", 0.1667, 0.3333, 0.4767], ["N", 0.3333, 0.6667, 0.4767], ["N", 0.3333, 0.1667, 0.4767], ["N", 0.5, 0.5, 0.4767], ["N", 0.6667, 0.8333, 0.4767], ["N", 0.5, 0.0, 0.4767], ["N", 0.6667, 0.3333, 0.4767], ["N", 0.8333, 0.6667, 0.4767], ["N", 0.8333, 0.1667, 0.4767], ["Ga", 0.0, 0.5, 0.4391], ["Ga", 0.1667, 0.8333, 0.4391], ["Ga", 0.0, 0.0, 0.4391], ["Ga", 0.1667, 0.3333, 0.4391], ["Ga", 0.3333, 0.6667, 0.4391], ["Ga", 0.3333, 0.1667, 0.4391], ["Ga", 0.5, 0.5, 0.4391], ["Ga", 0.6667, 0.8333, 0.4391], ["Ga", 0.5, 0.0, 0.4391], ["Ga", 0.6667, 0.3333, 0.4391], ["Ga", 0.8333, 0.6667, 0.4391], ["Ga", 0.8333, 0.1667, 0.4391], ["N", 0.1667, 0.6667, 0.4268], ["N", 0.3333, 1.0, 0.4268], ["N", 0.1667, 0.1667, 0.4268], ["N", 0.3333, 0.5, 0.4268], ["N", 0.5, 0.8333, 0.4268], ["N", 0.5, 0.3333, 0.4268], ["N", 0.6667, 0.6667, 0.4268], ["N", 0.8333, 1.0, 0.4268], ["N", 0.6667, 0.1667, 0.4268], ["N", 0.8333, 0.5, 0.4268], ["N", 0.0, 0.8333, 0.4268], ["N", 1.0, 0.3333, 0.4268], ["Ga", 0.1667, 0.6667, 0.3892], ["Ga", 0.3333, 1.0, 0.3892], ["Ga", 0.1667, 0.1667, 0.3892], ["Ga", 0.3333, 0.5, 0.3892], ["Ga", 0.5, 0.8333, 0.3892], ["Ga", 0.5, 0.3333, 0.3892], ["Ga", 0.6667, 0.6667, 0.3892], ["Ga", 0.8333, 1.0, 0.3892], ["Ga", 0.6667, 0.1667, 0.3892], ["Ga", 0.8333, 0.5, 0.3892], ["Ga", 0.0, 0.8333, 0.3892], ["Ga", 1.0, 0.3333, 0.3892], ["N", 0.0, 0.5, 0.3769], ["N", 0.1667, 0.8333, 0.3769], ["N", 0.0, 0.0, 0.3769], ["N", 0.1667, 0.3333, 0.3769], ["N", 0.3333, 0.6667, 0.3769], ["N", 0.3333, 0.1667, 0.3769], ["N", 0.5, 0.5, 0.3769], ["N", 0.6667, 0.8333, 0.3769], ["N", 0.5, 0.0, 0.3769], ["N", 0.6667, 0.3333, 0.3769], ["N", 0.8333, 0.6667, 0.3769], ["N", 0.8333, 0.1667, 0.3769], ["Ga", 0.0, 0.5, 0.3394], ["Ga", 0.1667, 0.8333, 0.3394], ["Ga", 0.0, 0.0, 0.3394], ["Ga", 0.1667, 0.3333, 0.3394], ["Ga", 0.3333, 0.6667, 0.3394], ["Ga", 0.3333, 0.1667, 0.3394], ["Ga", 0.5, 0.5, 0.3394], ["Ga", 0.6667, 0.8333, 0.3394], ["Ga", 0.5, 0.0, 0.3394], ["Ga", 0.6667, 0.3333, 0.3394], ["Ga", 0.8333, 0.6667, 0.3394], ["Ga", 0.8333, 0.1667, 0.3394], ["N", 0.1667, 0.6667, 0.3271], ["N", 0.3333, 1.0, 0.3271], ["N", 0.1667, 0.1667, 0.3271], ["N", 0.3333, 0.5, 0.3271], ["N", 0.5, 0.8333, 0.3271], ["N", 0.5, 0.3333, 0.3271], ["N", 0.6667, 0.6667, 0.3271], ["N", 0.8333, 1.0, 0.3271], ["N", 0.6667, 0.1667, 0.3271], ["N", 0.8333, 0.5, 0.3271], ["N", 0.0, 0.8333, 0.3271], ["N", 1.0, 0.3333, 0.3271], ["H", 0.3333, 1.0, 0.3075], ["H", 0.1667, 0.1667, 0.3075], ["H", 0.3333, 0.5, 0.3075], ["H", 0.5, 0.8333, 0.3075], ["H", 0.6667, 0.6667, 0.3075], ["H", 0.6667, 0.1667, 0.3075], ["H", 0.8333, 0.5, 0.3075], ["H", 0.0, 0.8333, 0.3075], ["H", 1.0, 0.3333, 0.3075], ["Ga", 0.0103, 0.5272, 0.9999], ["Ga", 0.1545, 0.8097, 0.9983], ["Ga", 0.0005, 0.9932, 0.9948], ["Ga", 0.1614, 0.3374, 0.9972], ["Ga", 0.334, 0.6685, 0.0075], ["Ga", 0.3383, 0.1673, 0.0049], ["Ga", 0.4991, 0.4957, 0.9991], ["Ga", 0.6583, 0.8298, 0.9974], ["Ga", 0.499, 0.9998, 0.0059], ["Ga", 0.6601, 0.3252, 0.9959], ["Ga", 0.8254, 0.6648, 0.9979], ["Ga", 0.8337, 0.1648, 0.9951], ["N", 0.173, 0.6688, 0.0172], ["N", 0.3247, 0.9899, 0.011], ["N", 0.1667, 0.1691, 0.01], ["N", 0.3319, 0.4987, 0.0118], ["N", 0.5001, 0.8354, 0.0143], ["N", 0.5025, 0.3346, 0.0139], ["N", 0.6618, 0.665, 0.0118], ["N", 0.8342, 0.9977, 0.0103], ["N", 0.6672, 0.1647, 0.0119], ["N", 0.8288, 0.4992, 0.0107], ["N", 0.9974, 0.8284, 0.0112], ["N", 0.9979, 0.3426, 0.0098], ["Ga", 0.1656, 0.6665, 0.0527], ["Ga", 0.3302, 0.9968, 0.0504], ["Ga", 0.1636, 0.1662, 0.049], ["Ga", 0.333, 0.497, 0.05], ["Ga", 0.5025, 0.834, 0.0516], ["Ga", 0.5026, 0.3355, 0.0506], ["Ga", 0.667, 0.667, 0.049], ["Ga", 0.8339, 0.0, 0.0478], ["Ga", 0.6703, 0.1696, 0.0496], ["Ga", 0.8322, 0.5004, 0.0487], ["Ga", 0.9983, 0.833, 0.0486], ["Ga", 0.999, 0.3347, 0.0481], ["N", 0.0, 0.5, 0.0622], ["N", 0.1667, 0.8333, 0.0622], ["N", 0.0, 0.0, 0.0622], ["N", 0.1667, 0.3333, 0.0622], ["N", 0.3333, 0.6667, 0.0622], ["N", 0.3333, 0.1667, 0.0622], ["N", 0.5, 0.5, 0.0622], ["N", 0.6667, 0.8333, 0.0622], ["N", 0.5, 0.0, 0.0622], ["N", 0.6667, 0.3333, 0.0622], ["N", 0.8333, 0.6667, 0.0622], ["N", 0.8333, 0.1667, 0.0622], ["Ga", 0.0, 0.5, 0.0998], ["Ga", 0.1667, 0.8333, 0.0998], ["Ga", 0.0, 0.0, 0.0998], ["Ga", 0.1667, 0.3333, 0.0998], ["Ga", 0.3333, 0.6667, 0.0998], ["Ga", 0.3333, 0.1667, 0.0998], ["Ga", 0.5, 0.5, 0.0998], ["Ga", 0.6667, 0.8333, 0.0998], ["Ga", 0.5, 0.0, 0.0998], ["Ga", 0.6667, 0.3333, 0.0998], ["Ga", 0.8333, 0.6667, 0.0998], ["Ga", 0.8333, 0.1667, 0.0998], ["N", 0.1667, 0.6667, 0.1121], ["N", 0.3333, 1.0, 0.1121], ["N", 0.1667, 0.1667, 0.1121], ["N", 0.3333, 0.5, 0.1121], ["N", 0.5, 0.8333, 0.1121], ["N", 0.5, 0.3333, 0.1121], ["N", 0.6667, 0.6667, 0.1121], ["N", 0.8333, 1.0, 0.1121], ["N", 0.6667, 0.1667, 0.1121], ["N", 0.8333, 0.5, 0.1121], ["N", 0.0, 0.8333, 0.1121], ["N", 1.0, 0.3333, 0.1121], ["Ga", 0.1667, 0.6667, 0.1496], ["Ga", 0.3333, 1.0, 0.1496], ["Ga", 0.1667, 0.1667, 0.1496], ["Ga", 0.3333, 0.5, 0.1496], ["Ga", 0.5, 0.8333, 0.1496], ["Ga", 0.5, 0.3333, 0.1496], ["Ga", 0.6667, 0.6667, 0.1496], ["Ga", 0.8333, 1.0, 0.1496], ["Ga", 0.6667, 0.1667, 0.1496], ["Ga", 0.8333, 0.5, 0.1496], ["Ga", 0.0, 0.8333, 0.1496], ["Ga", 1.0, 0.3333, 0.1496], ["N", 0.0, 0.5, 0.1619], ["N", 0.1667, 0.8333, 0.1619], ["N", 0.0, 0.0, 0.1619], ["N", 0.1667, 0.3333, 0.1619], ["N", 0.3333, 0.6667, 0.1619], ["N", 0.3333, 0.1667, 0.1619], ["N", 0.5, 0.5, 0.1619], ["N", 0.6667, 0.8333, 0.1619], ["N", 0.5, 0.0, 0.1619], ["N", 0.6667, 0.3333, 0.1619], ["N", 0.8333, 0.6667, 0.1619], ["N", 0.8333, 0.1667, 0.1619], ["Ga", 0.0, 0.5, 0.1995], ["Ga", 0.1667, 0.8333, 0.1995], ["Ga", 0.0, 0.0, 0.1995], ["Ga", 0.1667, 0.3333, 0.1995], ["Ga", 0.3333, 0.6667, 0.1995], ["Ga", 0.3333, 0.1667, 0.1995], ["Ga", 0.5, 0.5, 0.1995], ["Ga", 0.6667, 0.8333, 0.1995], ["Ga", 0.5, 0.0, 0.1995], ["Ga", 0.6667, 0.3333, 0.1995], ["Ga", 0.8333, 0.6667, 0.1995], ["Ga", 0.8333, 0.1667, 0.1995], ["N", 0.1667, 0.6667, 0.2118], ["N", 0.3333, 1.0, 0.2118], ["N", 0.1667, 0.1667, 0.2118], ["N", 0.3333, 0.5, 0.2118], ["N", 0.5, 0.8333, 0.2118], ["N", 0.5, 0.3333, 0.2118], ["N", 0.6667, 0.6667, 0.2118], ["N", 0.8333, 1.0, 0.2118], ["N", 0.6667, 0.1667, 0.2118], ["N", 0.8333, 0.5, 0.2118], ["N", 0.0, 0.8333, 0.2118], ["N", 1.0, 0.3333, 0.2118], ["H", 0.3333, 1.0, 0.2314], ["H", 0.1667, 0.1667, 0.2314], ["H", 0.3333, 0.5, 0.2314], ["H", 0.5, 0.8333, 0.2314], ["H", 0.6667, 0.6667, 0.2314], ["H", 0.6667, 0.1667, 0.2314], ["H", 0.8333, 0.5, 0.2314], ["H", 0.0, 0.8333, 0.2314], ["H", 1.0, 0.3333, 0.2314], ["Mg", 0.0936, 0.4454, 0.7127], ["Sr", 0.3635, 0.0693, 0.7759], ["Mg", 0.8985, 0.8245, 0.8977], ["O", 0.8026, 0.3982, 0.7561], ["N", 0.3793, 0.5589, 0.7833], ["O", 0.7603, 0.231, 0.6325], ["N", 0.0338, 0.4922, 0.6799], ["O", 0.4911, 0.1282, 0.7336], ["O", 0.075, 0.5173, 0.7873], ["Sr", 0.9821, 0.4093, 0.9457], ["N", 0.8148, 0.9466, 0.9127], ["Sr", 0.8278, 0.5059, 0.6543], ["N", 0.5779, 0.8743, 0.6663], ["Mg", 0.0059, 0.7758, 0.9493], ["Mg", 0.6838, 0.4772, 0.7658], ["Mg", 0.6399, 0.8076, 0.8915], ["Mg", 0.6333, 0.2511, 0.8165], ["O", 0.8249, 0.2764, 0.8159], ["O", 0.4664, 0.4964, 0.5745], ["O", 0.3553, 0.6927, 0.8387], ["Sr", 0.5483, 0.6664, 0.8244], ["N", 0.4009, 0.0767, 0.6251], ["Mg", 0.9092, 0.3262, 0.7759], ["Sr", 0.2329, 0.5413, 0.8742], ["Mg", 0.8823, 0.0401, 0.8752], ["O", 0.7896, 0.4028, 0.9096], ["Sr", 0.8924, 0.2793, 0.5921], ["O", 0.521, 0.9832, 0.5756], ["Mg", 0.0897, 0.1725, 0.7665], ["O", 0.4447, 0.6726, 0.8999], ["O", 0.4098, 0.4517, 0.8546], ["O", 0.4677, 0.4528, 0.9652], ["O", 0.3818, 0.9439, 0.8722], ["N", 0.0091, 0.2418, 0.8589], ["Mg", 0.8951, 0.143, 0.8252], ["Mg", 0.934, 0.0856, 0.9413], ["Sr", 0.0183, 0.6763, 0.7544], ["Sr", 0.2855, 0.7587, 0.8001], ["O", 0.9596, 0.0101, 0.7461], ["O", 0.6829, 0.3196, 0.5778], ["Sr", 0.2501, 0.1486, 0.592], ["Mg", 0.3548, 0.9236, 0.5966], ["N", 0.5964, 0.8029, 0.9633], ["O", 0.0227, 0.7573, 0.9109], ["O", 0.6927, 0.7456, 0.6231], ["O", 0.1066, 0.0715, 0.6276], ["Mg", 0.8821, 0.1311, 0.7362], ["O", 0.2958, 0.5596, 0.7254], ["N", 0.8303, 0.0027, 0.5672], ["Sr", 0.3211, 0.682, 0.6566], ["Sr", 0.4082, 0.8731, 0.7244], ["Mg", 0.4843, 0.5238, 0.8897], ["Sr", 0.7662, 0.6982, 0.717], ["O", 0.8216, 0.6761, 0.7726], ["N", 0.1749, 0.8932, 0.5785], ["O", 0.0452, 0.1833, 0.801], ["O", 0.9648, 0.6876, 0.6247], ["Sr", 0.4491, 0.5252, 0.6931], ["O", 0.3755, 0.4956, 0.6431], ["O", 0.8745, 0.6917, 0.5722], ["O", 0.2704, 0.8509, 0.6807], ["N", 0.9666, 0.5511, 0.8593], ["Sr", 0.2954, 0.5232, 0.5989], ["O", 0.7558, 0.1334, 0.7092], ["Sr", 0.0488, 0.9884, 0.8227], ["N", 0.742, 0.9311, 0.8201], ["Sr", 0.2997, 0.8238, 0.916], ["Sr", 0.126, 0.8084, 0.8606], ["Sr", 0.774, 0.8633, 0.7729], ["Mg", 0.6908, 0.9337, 0.7004], ["Mg", 0.6591, 0.0378, 0.7983], ["Sr", 0.6454, 0.4612, 0.9377], ["O", 0.1641, 0.3536, 0.9616], ["O", 0.3417, 0.7529, 0.6128], ["Mg", 0.0952, 0.6898, 0.6916], ["Sr", 0.3752, 0.585, 0.9443], ["Sr", 0.2093, 0.2051, 0.8761], ["O", 0.6126, 0.8055, 0.7313], ["O", 0.0071, 0.9496, 0.869], ["N", 0.0162, 0.9762, 0.9586], ["N", 0.49, 0.0233, 0.8141], ["Mg", 0.5942, 0.235, 0.6151], ["O", 0.5971, 0.4027, 0.6315], ["O", 0.0324, 0.517, 0.5761], ["N", 0.0888, 0.6715, 0.9698], ["O", 0.2647, 0.8338, 0.7581], ["O", 0.9996, 0.7513, 0.7127], ["O", 0.8635, 0.9423, 0.6871], ["Sr", 0.8955, 0.2124, 0.6691], ["Mg", 0.5752, 0.5637, 0.6409], ["O", 0.8075, 0.6688, 0.9615], ["O", 0.1011, 0.8078, 0.8146], ["Mg", 0.4379, 0.2686, 0.726], ["Sr", 0.6759, 0.528, 0.5925], ["O", 0.6922, 0.6514, 0.8939], ["Mg", 0.49, 0.8897, 0.8473], ["Mg", 0.6424, 0.9908, 0.948], ["Sr", 0.5089, 0.0548, 0.6678], ["Mg", 0.9773, 0.5634, 0.8999], ["N", 0.8246, 0.1601, 0.9594], ["Mg", 0.2026, 0.5076, 0.7619], ["Mg", 0.4764, 0.626, 0.7476], ["O", 0.3917, 0.3583, 0.9107], ["Mg", 0.7707, 0.8172, 0.9476], ["O", 0.2822, 0.2252, 0.7579], ["Mg", 0.7312, 0.8143, 0.6607], ["O", 0.7574, 0.1181, 0.7657], ["Sr", 0.5987, 0.9027, 0.6143], ["N", 0.6894, 0.9233, 0.8547], ["N", 0.0607, 0.3176, 0.744], ["O", 0.6786, 0.6214, 0.6735], ["Mg", 0.4284, 0.4027, 0.7757], ["O", 0.1396, 0.3014, 0.577], ["Sr", 0.1979, 0.4168, 0.8176], ["Sr", 0.1644, 0.8953, 0.6415], ["N", 0.5349, 0.4775, 0.7387], ["Sr", 0.9153, 0.8809, 0.6019], ["Sr", 0.7244, 0.4835, 0.8712], ["Sr", 0.2789, 0.2298, 0.9485], ["Mg", 0.9139, 0.3542, 0.8518], ["Mg", 0.4114, 0.0764, 0.8448], ["N", 0.5662, 0.3803, 0.8002], ["O", 0.2848, 0.1447, 0.8379], ["Sr", 0.6308, 0.1438, 0.8941], ["Mg", 0.4548, 0.3297, 0.8338], ["Sr", 0.915, 0.5757, 0.8108], ["N", 0.2977, 0.26, 0.6977], ["Mg", 0.2475, 0.3343, 0.7298], ["O", 0.1406, 0.5613, 0.9133], ["Sr", 0.084, 0.0025, 0.7084], ["Sr", 0.3232, 0.2531, 0.6508], ["Mg", 0.0322, 0.6838, 0.5902], ["O", 0.5802, 0.2617, 0.8534], ["O", 0.5095, 0.0095, 0.928], ["Mg", 0.6909, 0.2121, 0.7389]]}, "definitions": "The barrier for holes is the channel's valence edge less the insulator's, and that for electrons is the insulator's conduction edge less the channel's. By our own rule, the glass's valence edge passes over one filled level for every 20 anions, which in oxides usually puts it 0.2 to 0.7 eV under the highest, and with nitrogen can put it further. Its conduction edge passes over up to as many empty levels that are spread over fewer than ten atoms.", "notes_on_the_results": {"known_limit": "Against 12 measured cases on GaN and SiC, ten of this method's conduction edges were within about 0.8 eV, as often high as low. MgO's was about 3 eV too low, and that of an oxide of Al and Ti 1.5 eV too high. So a change in the barrier for electrons between insulators was no better than predicting none. ", "why_null": "On GaN, this method put the conduction edge about 3 eV too low for MgO, and 1.5 eV too high for an oxide of Al and Ti, so it gives no barrier for electrons for insulators like those. Most of this design's stacks have no gap, so charge can cross their interfaces and pin the line-up. The mean barriers are left null, as are those of each stack with no gap."}, "run_times": ["r²SCAN and HSE06 on the channel's crystal (4 atoms): 11 s on 16 vCPUs (Intel Xeon).", "melt, quench and vibrations of the glass with PET-MAD, 6 runs (116 atoms): 2,055 to 2,595 s each on 4 vCPUs (AMD EPYC).", "r²SCAN relaxation of the glass in the DFT code, 6 runs (116 atoms): 196 to 505 s each on 16 vCPUs (AMD EPYC, Intel Xeon).", "levels of the glass in the DFT code, once with HSE06 and twice with dielectric-dependent PBE0, 5 runs (116 atoms): 352 to 1,604 s each on 16 vCPUs (AMD EPYC, Intel Xeon).", "melt and quench of the insulator on the channel with PET-MAD, 10 runs (303 atoms): 872 to 2,038 s each on 16 vCPUs (AMD EPYC, Intel Xeon).", "r²SCAN relaxation of the stack in the DFT code, 10 runs (393 atoms): 488 to 1,512 s each on 16 vCPUs (AMD EPYC, Intel Xeon)."]}